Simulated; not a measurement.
{"film": "amorphous In–Zn oxide (In:Zn = 1:5)", "defect": "one added H", "method": "Plane-wave PAW DFT in VASP 6.6.1, with the potentials In_d, Ga_d_GW, Zn, O and H, at 450 eV, in a periodic amorphous cell of about 72 metal atoms, made self-consistent at the one k-point (¼, ¼, ¼). Each run begins with a rough one in PBEsol, which in a charged cell gives a BRMIX warning, as it starts from neutral atoms. Every run is a single point at a structure that r²SCAN relaxed in our DFT code, in a cell that a learned potential had quenched. A defect's structure is a minimum from a search about one site. It needn't be the lowest there, nor its charge the stable one. The cell has one defect for about 100 O, and a uniform background cancels any charge. Its O are matched to the perfect film's by the least movement, which also names any vacant site, and a distance from the defect is from the nearest of that site and its H. r²SCAN and LAK are meta-GGAs, and HSE06 is a screened hybrid. A quadrupole coupling, as NMR sees it, is C_Q = eQV_zz/h, where V_zz is the largest principal value in size of the electric field gradient at the nucleus, with the atoms at rest and no spin. η is that tensor's asymmetry, from 0 to 1, and near 1 the sign of C_Q means little. Q is 2.85783 for ²H, −25.58 for ¹⁷O, 772 for ¹¹⁵In, 107 for ⁷¹Ga and 122 for ⁶⁷Zn, in mb (Pyykkö, Mol. Phys. 116, 1328, 2018), the last good to 8%. The cores are frozen, so their polarisation is left out. The atoms described are any H, any hydroxyl's O, the nearest metal to any H on metal and, where electrons are trapped, the nearby metal or pair of metals whose spheres gain most s electrons in r²SCAN. Beside an H, those must also match the metals that hold the electrons in our DFT code. If that leaves no O or no metal, the most changed one is added, which is that within 4 Å whose 1s level the defect moves most, up or down. In, Ga and Zn count as bonded to O within 2.65, 2.35 and 2.5 Å, and to H within 2.45, 2.2 and 2.25, and H to O within 1.3.", "film's_making": "The film is modelled by 6 cubic, periodic and stoichiometric cells of 150 atoms, with no surface and no hydrogen of their own. A learned potential cooled each from a melt, at 30 K/ps from 1,900 to 700 K, at no pressure. Most compositions were cooled more slowly, but those like this one then tend to crystallise. 2 more of this film's cells were dropped for beginning to crystallise. r²SCAN relaxed the cells to zero pressure, though a cube keeps a shear stress of about 1 GPa, and aged them: it put a vacancy (neutral, and +2) or a proton at each O, or a hydride beside each metal atom, relaxed, undid that and relaxed again, and kept any form that was over 0.04 eV lower with no O–O or metal–metal bond. A wider search can still find lower ones. A sputtered or ALD film isn't made so, and its structure may differ.", "known_errors": "Against PySCF's r²SCAN with all electrons in 11 small molecules, the gradients at In, Ga and Zn were on average 10 to 12% too small with the usual potentials, and 2 to 4% with semicore ones, which free the next s and p shells. With either they were about 4% too small at O, and 3% too large at H. In four cells of amorphous InGaZnO₄, semicore potentials raised In's by 10%, Ga's by 9% and Zn's by 4%. No value here is corrected for that. In five defects' cells with the usual potentials, a cutoff of 600 eV or four k-points moved an element's in r²SCAN by under 1% on average. No larger cell was tried, and no second code has repeated a film.", "lab_check": "Against seven measured couplings of Zn, Ga and O in crystalline oxides and hydroxides, r²SCAN's median miss was 20%, which misses our bar of 15%, LAK's 20% and HSE06's 18%. r²SCAN's were 20 to 26% too small at three Ga, 43% at the one Zn, and up to 17% too large at three O. With semicore potentials, which we tried afterwards, its median miss was 18%. We found none at In or H, or in a film.", "series": "Quadrupole couplings: added H atoms in amorphous In–Zn oxide (In:Zn = 1:5)", "cell": {"name": "cell 4, site 76", "atoms_with_no_defect": "In12 Zn60 O78", "side_Å": 12.29, "film's_density_g/cm³": 5.92}, "charge": "−1", "hydrogen_is": "a hydroxyl", "atoms_within_4_Å_of_the_defect_or_described_below,_by_their_numbers_in_this_cell,_xyz_in_Å": "H 150: 0.00 0.00 0.00; O 89: 0.55 0.78 0.32; O 76: -0.86 -1.16 -0.77; Zn 19: -1.02 1.76 1.00; Zn 52: 0.88 -1.92 -0.89; Zn 14: 1.70 -0.24 1.78; Zn 29: -1.84 0.33 -1.63; In 8: 1.26 1.40 -1.78; O 92: 2.00 -0.51 -1.80; O 83: -2.61 1.04 0.07; O 77: 0.23 -1.06 2.65; O 133: -0.75 1.88 -2.25; Zn 50: -1.34 -2.01 1.98; Zn 66: -2.33 -2.50 -0.87; O 121: 1.84 -3.03 0.35; Zn 55: -3.45 -0.32 1.24; O 138: -1.46 1.79 2.91; Zn 67: 3.63 -0.36 -0.76; O 80: 3.47 -0.88 1.17; O 140: -0.91 3.63 0.40; O 96: 2.37 1.51 2.63; O 132: -3.02 -2.25 0.88; In 6: 0.56 -1.64 4.89; Zn 63: -1.07 0.13 3.85", "about_this_form": ["In r²SCAN this form's highest filled level lies over the conduction edge or within 0.3 eV of it, so in a larger cell the band may take its electrons.", "Its H is bonded as at charge +1, and metals nearby trap the two further electrons. Except in Ga-rich films with no In, such forms nearly always lie over their site's form at +1 in HSE06, even with the Fermi level at the conduction edge."], "nuclei": [{"nucleus": "²H of atom 150", "is": "a hydroxyl's H", "neighbours_(and_how_many_O_each_metal_has)": "nearest O at 1.006 and 1.64 Å; its O has Zn at 1.97 Å (4 O), Zn at 2.13 Å (4 O), In at 2.30 Å (5 O)", "C_Q_MHz": {"r²SCAN": 0.176, "LAK": 0.172, "HSE06": 0.176}, "η": {"r²SCAN": 0.05, "LAK": 0.06, "HSE06": 0.05}}, {"nucleus": "¹⁷O of atom 89", "is": "a hydroxyl's O", "neighbours_(and_how_many_O_each_metal_has)": "Zn at 1.97 Å (4 O), Zn at 2.13 Å (4 O), In at 2.30 Å (5 O); H at 1.006 Å", "from_the_defect_Å": 1.01, "in_the_perfect_film": "Zn at 1.91 Å (4 O), Zn at 2.05 Å (5 O), In at 2.16 Å (5 O), Zn at 2.22 Å (5 O)", "moved_from_there_Å": 0.2, "in_the_perfect_film_in_r²SCAN": {"C_Q_MHz": 3.69, "η": 0.32}, "C_Q_MHz": {"r²SCAN": -3.47, "LAK": -3.91, "HSE06": -3.46}, "η": {"r²SCAN": 0.34, "LAK": 0.3, "HSE06": 0.33}}, {"nucleus": "¹¹⁵In of atom 6", "is": "a metal with a share of the trapped electrons", "neighbours": "O at 2.06, 2.15 and 2.33 Å; nearest metal Zn at 2.61 Å", "from_the_defect_Å": 5.18, "in_the_perfect_film": "O at 2.06, 2.11, 2.16, 2.22 and 2.26 Å; nearest metal Zn at 3.06 Å", "moved_from_there_Å": 0.88, "s_electrons_gained_in_r²SCAN": 0.17, "in_the_perfect_film_in_r²SCAN": {"C_Q_MHz": 120, "η": 0.44}, "C_Q_MHz": {"r²SCAN": -374, "LAK": -384, "HSE06": -400}, "η": {"r²SCAN": 0.58, "LAK": 0.56, "HSE06": 0.55}}, {"nucleus": "⁶⁷Zn of atom 63", "is": "a metal with a share of the trapped electrons", "neighbours": "O at 1.96, 1.96 and 2.13 Å; nearest metal In at 2.61 Å", "from_the_defect_Å": 4.0, "in_the_perfect_film": "O at 1.94, 1.97, 1.99 and 2.21 Å; nearest metal Zn at 3.13 Å", "moved_from_there_Å": 0.43, "s_electrons_gained_in_r²SCAN": 0.07, "in_the_perfect_film_in_r²SCAN": {"C_Q_MHz": 13.9, "η": 0.98}, "C_Q_MHz": {"r²SCAN": 17.7, "LAK": 18.3, "HSE06": 18.2}, "η": {"r²SCAN": 0.57, "LAK": 0.62, "HSE06": 0.62}}], "other_atoms_within_4_Å": {"columns": "the atom (and its neighbours), its distance from the defect in Å, C_Q in MHz in the perfect film in r²SCAN, the same here in r²SCAN, LAK and HSE06, and η here in r²SCAN", "rows": ["O 76 (Zn3, was InZn3) 1.64 -1.81 3.23 -3.05 3.37 1.00", "Zn 19 (4 O) 2.27 -17.7 -6.1 -6.2 -6.3 0.49", "Zn 52 (4 O, was 5 O) 2.29 -15.8 -21.1 -21.4 -22.1 0.90", "Zn 14 (4 O, was 5 O) 2.47 8.9 -24.6 -25.1 -26.0 0.72", "Zn 29 (4 O) 2.48 12.1 17.0 17.2 -17.5 0.98", "In 8 (5 O) 2.59 -257 -279 -278 -295 0.40", "O 92 (InZn3) 2.74 1.48 -3.00 -2.80 -3.20 0.93", "O 83 (Zn4) 2.81 1.36 -0.83 -0.81 -0.82 0.59", "O 77 (InZn3) 2.86 2.61 2.72 2.52 2.70 0.62", "O 133 (In2Zn2) 3.03 -1.10 -1.49 -1.44 -1.51 0.94", "Zn 50 (4 O) 3.12 -20.1 36.2 37.0 36.7 0.13", "Zn 66 (4 O) 3.53 -22.8 33.2 33.8 33.4 0.51", "O 121 (InZn3, was Zn4) 3.56 2.28 3.17 2.98 3.30 0.29", "Zn 55 (4 O) 3.68 25.0 18.6 19.0 19.0 0.46", "O 138 (Zn4) 3.71 -1.52 1.72 1.65 1.74 0.36", "Zn 67 (4 O) 3.72 21.6 22.0 22.5 22.5 0.67", "O 80 (InZn3) 3.76 -4.07 -3.26 -3.10 -3.41 0.36", "O 140 (InZn3) 3.77 -1.82 -1.14 -1.04 -1.26 0.69", "O 96 (Zn4) 3.85 3.60 4.29 4.11 4.35 0.35", "O 132 (Zn4) 3.87 -1.51 -1.95 -1.85 -2.02 0.67"]}, "run_times": ["r²SCAN ground state, with core levels and field gradients, in VASP, 2 runs (150 to 151 atoms): 481 to 536 s each on 16 vCPUs (AMD EPYC).", "LAK ground state, with core levels and field gradients, in VASP (151 atoms): 708 s on 16 vCPUs (AMD EPYC).", "HSE06 ground state, with core levels and field gradients, in VASP (151 atoms): 2,588 s on 16 vCPUs (AMD EPYC)."]}